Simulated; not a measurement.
{"material": "amorphous SiO₂/largely crystalline HfO₂ with an oxide layer of 50% Nb and 50% W", "family": "dipole layers between amorphous silica and largely crystalline hafnia", "design": {"dopant": "W", "codopant": "Nb", "share": 50}, "added_cations_1e14_per_cm2": {"Nb": 3.63, "W": 3.63}, "method": "Learned potentials made this structure. NEP89 quenched the two films, and PET-MAD relaxed them, and then, with every mass set to 25 u, melted the middle of the stack at 5000 K, held it at 3200 K for 4.5 ps, cooled it to 1400 K in 9 ps and then to 100 K, and relaxed it. r²SCAN at 500 eV (PAW, Γ point, dipole correction) then relaxed it for up to 12 steps, towards 0.12 eV/Å. Atoms tagged 0 stayed where the potentials put them, and those tagged 2 moved as one body. The undoped stacks' and crystalline oxides' values were calculated beforehand in the DFT code, with the same PAW files. A threshold shift is the vacuum step of a blank, which is the same stack with a layer of HfO₂, less this stack's.", "check_against_measurements": "This method missed its check: for six elements, differences between mean shifts were 0.32 V off, where 0.25 was allowed and predicting no change gives 0.44. That supports a large change's direction, and not its size. The other quantities are unchecked. No measured shift was compared for Nb. No measured shift was compared for W.", "limits": "There is no silicon channel, gate metal or fixed charge, and the layer was put at the interface by hand. The potentials have no explicit long-range electrostatics. PET-MAD's energies favour large dipoles more than r²SCAN's do, so it probably exaggerates differences between layers. The slab's free faces can set its gap. The melt's height is fixed by an assumed volume for each oxide, which the added thickness mostly repeats.", "note": "This is one small glass. Its step scatters from glass to glass by 0.6 to 1.2 V, depending on the layer, so only the mean of many is a prediction. A state's shares are as the DFT code divides it among the atoms, and another division would give other shares.", "zero_of_the_shifts": "The blank only adds HfO₂ to HfO₂, which should shift nothing, yet its vacuum step lies 0.26 ± 0.05 V from that of the stack with no layer, for an unknown cause. So the zero of these shifts is unsure by about that much, and those from the blank were mostly more negative than the measured ones. This layer's mean shift is negative from the blank and positive from the stack with no layer, so the calculation doesn't show which way it moves a threshold.", "threshold_shift_of_all_cells_V": {"mean": -0.251, "standard_error": 0.067, "cells": 125, "mean_from_the_stack_with_no_layer": 0.015}, "r2SCAN": {"vacuum_step_hafnia_less_silica_eV": -1.42, "slab_gap_eV": 3.243, "highest_filled_state_shares": {"O": 0.95, "Si": 0.0, "Hf": 0.05, "Nb": 0.0, "W": 0.0}, "lowest_empty_state_shares": {"O": 0.35, "Si": 0.0, "Hf": 0.03, "Nb": 0.32, "W": 0.29}, "threshold_shift_V": 0.024, "largest_force_left_eV_per_angstrom": 0.064, "dopants": {"Nb": {"effective_coordination_number": 4.46, "oxygen_bond_angstrom": 1.906, "share_of_its_oxygens_on_Si": 0.25, "share_of_its_oxygens_on_Hf": 0.31}, "W": {"effective_coordination_number": 4.26, "oxygen_bond_angstrom": 1.816, "share_of_its_oxygens_on_Si": 0.18, "share_of_its_oxygens_on_Hf": 0.29}}, "Si_O_Si_bridges": 44, "oxygens_on_one_Si": 8, "O_O_bonds": 0}, "structure_from_the_learned_potentials": {"cell_angstrom": [10.5, 10.5, 30.0], "elements": "O O Si O Si O O O O O Si Si O O O O O O O Si O O Si O O O O O Si O O O O Si O Si O Si O O Si O O O Si O O O Si O Si Si Si Si Si O O O O O O O O O Si Si Si Si O Si O Si O O O Hf O O O O O O O Hf Hf O O O O O Hf Hf O O O O O O Hf Hf O O Hf O Hf O O Hf Hf O Hf Hf O O Hf O Hf O O Hf O O O O O O Hf O Hf O O Hf O O O Hf O Hf Hf O O Hf Hf O O O O O O O O O O O O Nb O O O O W W W Nb O O O O O O Nb W Nb O", "tags": "111011001000011111000100110010101011101010011011010000000011000001111111212212121112222111212211112111111221122112221222212122221122111211222112111111111111111111111111111111", "positions_angstrom": [[1.999, 3.632, 11.932], [10.195, 4.696, 9.392], [2.321, 0.411, 9.347], [2.556, 7.418, 8.604], [2.405, 2.115, 11.659], [4.559, 1.302, 14.846], [2.048, 0.667, 7.777], [3.734, 3.728, 5.843], [1.553, 9.551, 9.752], [0.396, 8.59, 7.559], [4.088, 7.032, 8.253], [5.14, 9.681, 6.724], [4.251, 5.845, 7.166], [6.466, 8.683, 15.516], [5.492, 10.465, 11.889], [8.038, 4.05, 12.364], [0.087, 7.377, 9.713], [0.702, 5.767, 11.564], [7.866, 5.01, 7.454], [4.957, 4.532, 6.528], [5.914, 10.472, 7.926], [8.166, 0.056, 9.256], [1.022, 4.642, 8.417], [4.654, 8.32, 7.464], [6.162, 1.657, 10.047], [6.469, 8.82, 10.086], [7.579, 8.41, 7.755], [7.849, 2.363, 8.194], [8.623, 2.549, 12.583], [9.134, 9.117, 5.682], [10.143, 2.522, 13.137], [1.551, 3.405, 7.505], [7.158, 4.228, 9.838], [1.189, 8.236, 8.907], [7.266, 8.635, 12.658], [10.1, 6.011, 10.402], [4.842, 7.928, 11.885], [7.139, 3.821, 8.274], [3.403, 5.8, 11.671], [9.204, 5.132, 5.311], [2.087, 5.034, 11.171], [6.347, 9.361, 5.649], [3.873, 10.435, 6.051], [2.203, 4.887, 9.528], [6.027, 8.979, 11.629], [7.524, 7.031, 5.568], [6.085, 5.67, 11.724], [1.757, 1.633, 10.241], [2.306, 0.413, 6.193], [3.898, 0.247, 9.735], [7.704, 5.474, 5.906], [7.001, 9.549, 8.749], [0.225, 5.644, 5.699], [2.143, 3.384, 5.963], [7.676, 8.526, 6.129], [5.615, 3.677, 7.744], [6.231, 4.824, 5.499], [2.024, 1.841, 5.46], [4.858, 6.586, 9.588], [8.54, 1.884, 11.069], [0.423, 7.21, 5.243], [0.58, 5.734, 7.292], [1.295, 9.807, 5.527], [1.266, 4.502, 5.134], [0.193, 8.676, 5.968], [4.778, 6.464, 11.206], [7.461, 5.012, 11.211], [7.745, 1.562, 9.673], [8.589, 6.156, 10.935], [9.133, 4.496, 17.495], [4.026, 2.118, 11.53], [4.903, 1.004, 10.785], [9.139, 6.903, 23.031], [3.885, 5.561, 21.117], [7.389, 9.656, 24.805], [5.642, 8.367, 24.425], [3.48, 2.01, 17.558], [2.144, 4.383, 22.841], [5.554, 5.592, 19.046], [3.893, 1.973, 24.864], [5.956, 3.219, 18.511], [8.876, 9.869, 14.707], [5.604, 8.14, 19.108], [9.146, 3.124, 24.429], [0.391, 0.539, 23.331], [5.647, 4.375, 22.844], [0.395, 1.973, 24.858], [8.805, 8.292, 18.851], [0.358, 0.282, 21.147], [4.204, 2.992, 20.761], [9.14, 8.368, 24.424], [9.013, 9.531, 20.645], [3.886, 9.657, 24.799], [7.39, 7.216, 24.852], [1.983, 2.368, 20.2], [1.775, 0.283, 15.371], [3.879, 8.317, 20.909], [3.867, 0.257, 21.22], [7.391, 5.784, 23.325], [7.389, 1.585, 19.113], [7.378, 0.384, 21.077], [10.373, 5.112, 18.322], [5.626, 9.52, 20.698], [9.986, 2.853, 20.158], [2.011, 9.249, 20.734], [3.888, 7.218, 24.851], [3.891, 4.413, 24.797], [2.283, 4.221, 20.764], [0.423, 1.397, 19.317], [0.387, 9.658, 24.796], [3.89, 5.786, 23.325], [7.322, 6.962, 19.491], [7.16, 5.593, 21.19], [7.395, 1.971, 24.866], [3.892, 0.539, 23.337], [0.393, 4.414, 24.792], [3.904, 6.902, 19.453], [5.645, 9.626, 22.846], [2.142, 6.906, 23.027], [5.646, 3.121, 24.432], [2.144, 1.653, 23.043], [8.68, 2.932, 17.668], [5.641, 6.9, 23.035], [7.435, 3.095, 20.527], [2.139, 9.629, 22.841], [9.143, 4.378, 22.842], [2.144, 3.125, 24.427], [5.644, 1.65, 23.05], [3.716, 1.426, 19.573], [9.101, 0.447, 19.1], [9.142, 1.654, 23.045], [7.393, 0.536, 23.338], [0.571, 5.218, 21.195], [9.123, 6.261, 20.115], [5.972, 6.351, 16.495], [2.14, 8.37, 24.42], [2.14, 0.031, 19.16], [5.742, 4.206, 20.596], [0.39, 5.788, 23.319], [7.396, 4.412, 24.8], [9.135, 9.629, 22.845], [9.121, 4.42, 20.818], [0.028, 7.124, 19.002], [0.392, 7.218, 24.847], [3.979, 7.475, 14.724], [5.602, 0.562, 19.26], [0.99, 2.665, 17.731], [7.328, 8.342, 20.998], [7.76, 1.924, 13.856], [6.846, 3.682, 15.951], [9.889, 1.665, 15.643], [0.176, 7.546, 16.912], [2.0, 7.571, 19.373], [4.25, 4.329, 16.674], [9.485, 4.777, 15.902], [2.272, 3.828, 17.186], [0.168, 8.327, 20.74], [2.059, 2.932, 15.261], [7.23, 0.969, 16.93], [8.784, 7.073, 14.864], [0.15, 6.316, 15.613], [7.865, 8.529, 14.42], [5.922, 4.586, 17.194], [0.929, 1.76, 14.442], [1.914, 1.189, 12.873], [2.688, 4.782, 18.82], [3.654, 7.062, 17.402], [1.603, 5.313, 16.188], [7.797, 5.33, 17.983], [0.806, 6.898, 14.161], [8.066, 2.048, 15.777], [4.736, 7.814, 16.195], [3.502, 0.736, 16.062], [4.252, 9.577, 16.645]]}, "structure_after_r2SCAN": {"cell_angstrom": [10.5, 10.5, 30.0], "elements": "O O Si O Si O O O O O Si Si O O O O O O O Si O O Si O O O O O Si O O O O Si O Si O Si O O Si O O O Si O O O Si O Si Si Si Si Si O O O O O O O O O Si Si Si Si O Si O Si O O O Hf O O O O O O O Hf Hf O O O O O Hf Hf O O O O O O Hf Hf O O Hf O Hf O O Hf Hf O Hf Hf O O Hf O Hf O O Hf O O O O O O Hf O Hf O O Hf O O O Hf O Hf Hf O O Hf Hf O O O O O O O O O O O O Nb O O O O W W W Nb O O O O O O Nb W Nb O", "tags": "111011001000011111000100110010101011101010011011010000000011000001111111212212121112222111212211112111111221122112221222212122221122111211222112111111111111111111111111111111", "positions_angstrom": [[1.967, 3.633, 11.937], [10.185, 4.688, 9.38], [2.3, 0.414, 9.343], [2.556, 7.418, 8.604], [2.362, 2.122, 11.626], [4.405, 1.248, 14.675], [2.048, 0.667, 7.777], [3.734, 3.728, 5.843], [1.539, 9.554, 9.755], [0.396, 8.59, 7.559], [4.088, 7.032, 8.253], [5.14, 9.681, 6.724], [4.251, 5.845, 7.166], [6.26, 8.834, 15.495], [5.447, 10.485, 11.881], [8.016, 4.096, 12.327], [0.094, 7.369, 9.705], [0.672, 5.751, 11.551], [7.866, 5.01, 7.454], [4.957, 4.532, 6.528], [5.914, 10.472, 7.926], [8.163, 0.051, 9.251], [1.022, 4.642, 8.417], [4.654, 8.32, 7.464], [6.134, 1.651, 10.027], [6.449, 8.83, 10.08], [7.579, 8.41, 7.755], [7.849, 2.363, 8.194], [8.542, 2.577, 12.503], [9.134, 9.117, 5.682], [10.054, 2.509, 13.049], [1.551, 3.405, 7.505], [7.124, 4.25, 9.829], [1.189, 8.236, 8.907], [7.177, 8.652, 12.659], [10.084, 6.009, 10.381], [4.77, 7.955, 11.844], [7.139, 3.821, 8.274], [3.381, 5.796, 11.672], [9.204, 5.132, 5.311], [2.064, 5.031, 11.174], [6.347, 9.361, 5.649], [3.873, 10.435, 6.051], [2.193, 4.884, 9.534], [5.962, 8.998, 11.606], [7.524, 7.031, 5.568], [6.067, 5.714, 11.725], [1.737, 1.665, 10.19], [2.306, 0.413, 6.193], [3.874, 0.247, 9.731], [7.704, 5.474, 5.906], [7.001, 9.549, 8.749], [0.225, 5.644, 5.699], [2.143, 3.384, 5.963], [7.676, 8.526, 6.129], [5.615, 3.677, 7.744], [6.231, 4.824, 5.499], [2.024, 1.841, 5.46], [4.85, 6.577, 9.585], [8.508, 1.911, 11.011], [0.423, 7.21, 5.243], [0.58, 5.734, 7.292], [1.295, 9.807, 5.527], [1.266, 4.502, 5.134], [0.193, 8.676, 5.968], [4.745, 6.477, 11.2], [7.433, 5.059, 11.182], [7.714, 1.553, 9.643], [8.568, 6.185, 10.89], [8.898, 4.561, 17.251], [3.985, 2.132, 11.514], [4.867, 1.021, 10.773], [8.853, 6.957, 22.79], [3.602, 5.622, 20.883], [7.103, 9.71, 24.563], [5.356, 8.421, 24.183], [3.298, 2.103, 17.39], [1.858, 4.437, 22.6], [5.284, 5.651, 18.802], [3.607, 2.027, 24.622], [5.739, 3.299, 18.286], [8.714, 9.95, 14.718], [5.325, 8.204, 18.842], [8.86, 3.179, 24.188], [0.105, 0.593, 23.089], [5.361, 4.429, 22.603], [0.109, 2.027, 24.616], [8.561, 8.355, 18.597], [0.076, 0.353, 20.908], [3.927, 3.071, 20.52], [8.854, 8.422, 24.182], [8.749, 9.597, 20.406], [3.601, 9.712, 24.557], [7.105, 7.27, 24.61], [1.702, 2.418, 20.022], [1.578, 0.17, 15.205], [3.617, 8.374, 20.674], [3.574, 0.3, 20.988], [7.105, 5.838, 23.083], [7.104, 1.648, 18.914], [7.102, 0.444, 20.853], [10.136, 5.226, 18.037], [5.345, 9.571, 20.456], [9.744, 2.962, 19.924], [1.747, 9.326, 20.495], [3.602, 7.272, 24.609], [3.605, 4.467, 24.555], [1.986, 4.286, 20.526], [0.145, 1.484, 19.085], [0.101, 9.713, 24.554], [3.604, 5.84, 23.083], [7.061, 7.035, 19.227], [6.876, 5.669, 20.945], [7.109, 2.025, 24.624], [3.606, 0.593, 23.095], [0.107, 4.468, 24.551], [3.624, 6.954, 19.221], [5.359, 9.68, 22.605], [1.856, 6.96, 22.785], [5.36, 3.176, 24.19], [1.858, 1.708, 22.801], [8.476, 3.001, 17.484], [5.355, 6.954, 22.793], [7.164, 3.163, 20.324], [1.853, 9.683, 22.599], [8.858, 4.432, 22.6], [1.858, 3.179, 24.186], [5.358, 1.704, 22.808], [3.432, 1.496, 19.368], [8.825, 0.53, 18.89], [8.856, 1.708, 22.804], [7.107, 0.591, 23.096], [0.294, 5.322, 20.942], [8.841, 6.325, 19.863], [5.715, 6.445, 16.304], [1.854, 8.424, 24.179], [1.853, 0.115, 18.922], [5.467, 4.276, 20.365], [0.104, 5.842, 23.078], [7.11, 4.466, 24.558], [8.849, 9.683, 22.603], [8.828, 4.494, 20.583], [-0.219, 7.19, 18.788], [0.106, 7.272, 24.605], [3.792, 7.725, 14.558], [5.323, 0.631, 19.061], [0.788, 2.766, 17.54], [7.057, 8.408, 20.733], [7.627, 1.933, 13.714], [6.646, 3.743, 15.737], [9.726, 1.714, 15.548], [0.06, 7.599, 16.713], [1.742, 7.66, 19.157], [4.038, 4.377, 16.425], [9.243, 4.79, 15.656], [2.095, 3.884, 16.964], [-0.104, 8.398, 20.514], [2.011, 2.758, 15.15], [7.0, 1.034, 16.763], [8.531, 7.142, 14.915], [-0.077, 6.347, 15.442], [7.68, 8.623, 14.441], [5.705, 4.664, 16.961], [0.774, 1.668, 14.335], [1.819, 1.155, 12.779], [2.43, 4.875, 18.593], [3.353, 7.113, 17.166], [1.382, 5.263, 15.859], [7.561, 5.39, 17.741], [0.463, 6.972, 13.966], [7.892, 2.094, 15.632], [4.489, 7.956, 16.076], [3.276, 0.826, 15.88], [4.004, 9.694, 16.593]]}, "run_times": ["melt and quench of 2 cells with the learned potential PET-MAD, 64 runs (174 atoms): 2,181 to 5,642 s each on 4 vCPUs (AMD EPYC, Intel Xeon).", "r²SCAN relaxation, 128 runs (174 atoms): 111 to 949 s each on 16 vCPUs (AMD EPYC, Intel Xeon).", "HSE06 single point, 4 runs (174 atoms): 442 to 530 s each on 16 vCPUs (AMD EPYC)."]}